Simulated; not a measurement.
{"formula": "C15H10O6Zn", "space_group": "P2/c", "property": "band gap under pressure", "method": {"name": "r²SCAN+rVV10, from cells of slightly less and more volume with the shape and atoms relaxed, at 0 K", "program": "dft", "known_error": "In our tests of r²SCAN on nine mostly stiff crystals without moments, the gap's dE/d ln V was on average 1.0 eV from the measured one and its dE/dP 7 meV per GPa, though a soft crystal's error per GPa can be many times that."}, "notes": ["Its molecules, chains or layers are only weakly bound to one another, so the modulus, and any slope per GPa, is rough.", "The remaining notes are on the crystal's structure and ground state.", "The gap in r²SCAN+rVV10 is typically 20 to 30% too narrow, by our tests."], "caution": "Some of these results are doubtful; see the notes after them.", "values": {"gap_slope_with_pressure_meV_per_GPa": null, "gap_slope_with_log_volume_eV": null, "least_direct_gap_slope_with_log_volume_eV": null, "hydrostatic_bulk_modulus_GPa": 18.0}, "structure": {"cell": {"a": 14.415, "b": 6.365, "c": 6.894, "beta": 103.81}, "sites": [["Zn", "2e", 0, 0.1878, 0.25], ["H", "4g", 0.0287, 0.4073, 0.8606], ["H", "4g", 0.172, 0.4689, 0.1417], ["H", "4g", 0.3019, 0.0885, 0.4778], ["H", "4g", 0.3323, 0.3682, 0.7559], ["H", "4g", 0.461, 0.0704, 0.0961], ["C", "2f", 0.5, 0.4757, 0.25], ["C", "4g", 0.1309, 0.0863, 0.9778], ["C", "4g", 0.2272, 0.1804, 0.052], ["C", "4g", 0.2356, 0.3834, 0.1315], ["C", "4g", 0.309, 0.0683, 0.0406], ["C", "4g", 0.3248, 0.4735, 0.1969], ["C", "4g", 0.3985, 0.1581, 0.1088], ["C", "4g", 0.4073, 0.3617, 0.1875], ["O", "2e", 0, 0.497, 0.25], ["O", "2f", 0.5, 0.6685, 0.25], ["O", "4g", 0.0574, 0.1907, 0.9892], ["O", "4g", 0.1259, 0.0952, 0.4014]], "relaxed_in": "r²SCAN+rVV10", "starting_structure": "a measured one from the Crystallography Open Database"}, "ground_state": {"method": "r²SCAN+rVV10", "program": "dft", "energy_above_hull_meV_per_atom": 181, "band_gap_eV": 2.72, "magnetic_order": "none"}, "notes_on_the_results": {"notes": ["With 2% less and more volume (steps of 0.02 in ln V), and the shape and atoms relaxed, the pressure changes by +0.37 and −0.35 GPa, which is a bulk modulus of 18.0 GPa. Each 1% of volume changes a by 0.01%, b by 0.17% and c by 0.85%, and the angles too.", "The r²SCAN+rVV10 gap changes by −57 meV when squeezed and by +46 meV when stretched. Those make no single slope. The squeezed side alone gives a dE/d ln V of 2.84 eV and the stretched side 2.32, and neither counts as a result.", "The least direct gap changes by −57 meV when squeezed and by +46 meV when stretched. Those make no single slope. The squeezed side alone gives a dE/d ln V of 2.84 eV and the stretched side 2.31, and neither counts as a result.", "Its elastic constants didn't settle whether the structure is mechanically stable, and these results are for it with its symmetry kept.", "The remaining notes are on the crystal's structure and ground state.", "Its volume ends 5% smaller than in the measured structure from which it began. The calculation leaves out thermal and zero-point expansion."]}, "run_times": {"this_property": ["r²SCAN+rVV10 relaxation in a fixed cell, 9 runs (64 atoms, 72 k-points): from 26 s (1 step) to 2.9 min (7 steps) on 16 vCPUs, summing to 11 min.", "r²SCAN+rVV10 single point with band energies, 3 runs (64 atoms): from 18 s (24 k-points, bands at 45 k-points) to 28 s (18 k-points, bands at 26 k-points) on 16 vCPUs (Intel Xeon), summing to 64 s.", "Together these used 3.3 vCPU-hours."]}}